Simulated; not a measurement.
{"material": "amorphous SiO₂/largely crystalline HfO₂ with an oxide layer of 75% Zr and 25% Lu", "family": "dipole layers between amorphous silica and largely crystalline hafnia", "design": {"dopant": "Zr", "codopant": "Lu", "share": 25}, "added_cations_1e14_per_cm2": {"Lu": 1.81, "Zr": 5.44}, "method": "Learned potentials made this structure. NEP89 quenched the two films, and PET-MAD relaxed them, and then, with every mass set to 25 u, melted the middle of the stack at 5000 K, held it at 3200 K for 4.5 ps, cooled it to 1400 K in 9 ps and then to 100 K, and relaxed it. r²SCAN at 500 eV (PAW, Γ point, dipole correction) then relaxed it for up to 12 steps, towards 0.12 eV/Å. Atoms tagged 0 stayed where the potentials put them, and those tagged 2 moved as one body. The undoped stacks' and crystalline oxides' values were calculated beforehand in the DFT code, with the same PAW files. A threshold shift is the vacuum step of a blank, which is the same stack with a layer of HfO₂, less this stack's.", "check_against_measurements": "This method missed its check: for six elements, differences between mean shifts were 0.32 V off, where 0.25 was allowed and predicting no change gives 0.44. That supports a large change's direction, and not its size. The other quantities are unchecked. No measured shift was compared for Lu. No measured shift was compared for Zr.", "limits": "There is no silicon channel, gate metal or fixed charge, and the layer was put at the interface by hand. The potentials have no explicit long-range electrostatics. PET-MAD's energies favour large dipoles more than r²SCAN's do, so it probably exaggerates differences between layers. The slab's free faces can set its gap. The melt's height is fixed by an assumed volume for each oxide, which the added thickness mostly repeats.", "note": "This is one small glass. Its step scatters from glass to glass by 0.6 to 1.2 V, depending on the layer, so only the mean of many is a prediction. A state's shares are as the DFT code divides it among the atoms, and another division would give other shares.", "zero_of_the_shifts": "The blank only adds HfO₂ to HfO₂, which should shift nothing, yet its vacuum step lies 0.26 ± 0.05 V from that of the stack with no layer, for an unknown cause. So the zero of these shifts is unsure by about that much, and those from the blank were mostly more negative than the measured ones. This layer's mean shift is negative from the blank and positive from the stack with no layer, so the calculation doesn't show which way it moves a threshold.", "threshold_shift_of_all_cells_V": {"mean": -0.093, "standard_error": 0.061, "cells": 127, "mean_from_the_stack_with_no_layer": 0.165}, "r2SCAN": {"vacuum_step_hafnia_less_silica_eV": -1.514, "slab_gap_eV": 4.503, "highest_filled_state_shares": {"O": 0.92, "Si": 0.0, "Hf": 0.03, "Zr": 0.01, "Lu": 0.04}, "lowest_empty_state_shares": {"O": 0.41, "Si": 0.0, "Hf": 0.44, "Zr": 0.15, "Lu": 0.01}, "threshold_shift_V": 0.218, "largest_force_left_eV_per_angstrom": 0.108, "dopants": {"Lu": {"effective_coordination_number": 5.32, "oxygen_bond_angstrom": 2.17, "share_of_its_oxygens_on_Si": 0.18, "share_of_its_oxygens_on_Hf": 0.64}, "Zr": {"effective_coordination_number": 5.48, "oxygen_bond_angstrom": 2.077, "share_of_its_oxygens_on_Si": 0.31, "share_of_its_oxygens_on_Hf": 0.5}}, "Si_O_Si_bridges": 44, "oxygens_on_one_Si": 8, "O_O_bonds": 0}, "structure_from_the_learned_potentials": {"cell_angstrom": [10.5, 10.5, 29.0], "elements": "O O Si O O O O Si O O O Si O O O Si O Si Si O O O O O O O Si O Si Si O O O Si O O Si O Si O Si O O O O Si O O Si O Si O O O O Si O O Si O O Si Si O O Si Si O Si Si O O O O Hf O O O O O O O O O Hf Hf O Hf Hf O O Hf O Hf O O O Hf O Hf Hf O O O O O O Hf Hf O O O Hf Hf O O Hf O Hf O O Hf O O O Hf O O O O Hf Hf O Hf O O O Hf O O O O Hf Hf Zr Zr O Zr O Zr O Zr O O O Lu Zr O O O O O Lu O O O O", "tags": "10001001100001100100101100100110101011111001100111110011100001001111001122121112221222121112211211212121222122111212121122221221111222112111212111111111111111111111111", "positions_angstrom": [[6.441, 9.308, 9.763], [10.329, 9.98, 5.382], [3.38, 1.358, 6.085], [6.757, 5.049, 8.279], [0.885, 9.467, 9.81], [6.169, 8.656, 5.582], [4.841, 9.188, 7.764], [3.819, 8.399, 11.49], [4.808, 2.517, 12.743], [3.032, 5.545, 5.157], [8.821, 7.913, 5.458], [7.364, 7.682, 6.125], [7.902, 3.769, 6.31], [0.121, 7.044, 10.106], [3.286, 2.31, 10.449], [0.332, 0.782, 6.2], [10.494, 8.426, 7.49], [4.148, 2.113, 9.093], [10.331, 9.633, 8.58], [9.469, 2.91, 8.306], [9.448, 2.274, 10.935], [4.723, 3.605, 8.906], [6.05, 5.045, 10.839], [5.262, 0.972, 9.318], [10.488, 4.592, 6.602], [1.016, 7.548, 5.191], [8.831, 3.214, 9.768], [3.54, 8.05, 5.819], [9.413, 3.357, 6.746], [6.344, 6.598, 11.274], [10.254, 1.58, 13.406], [0.295, 0.471, 7.804], [8.362, 0.374, 12.508], [10.304, 8.426, 5.86], [4.864, 7.27, 11.01], [1.853, 0.997, 5.765], [0.772, 8.293, 10.924], [7.536, 7.149, 10.279], [3.402, 2.787, 12.0], [7.937, 2.987, 13.059], [1.187, 2.264, 13.83], [9.912, 2.078, 5.878], [6.963, 6.157, 5.822], [6.392, 8.996, 16.339], [1.034, 4.766, 9.146], [3.625, 4.202, 5.923], [1.872, 6.428, 7.322], [2.255, 7.909, 11.525], [7.632, 8.382, 9.235], [3.901, 9.545, 10.342], [6.143, 4.181, 9.486], [1.785, 1.654, 15.155], [3.558, 1.579, 7.692], [3.666, 2.724, 5.234], [7.227, 2.998, 9.758], [5.057, 9.874, 9.24], [1.014, 3.871, 14.008], [4.324, 0.111, 5.618], [2.386, 6.914, 5.839], [5.187, 4.408, 6.29], [7.48, 7.823, 7.725], [0.12, 5.454, 10.302], [4.714, 9.126, 6.163], [2.556, 3.998, 7.146], [0.65, 5.221, 11.805], [8.897, 1.871, 12.412], [1.68, 4.994, 13.007], [2.18, 1.927, 12.622], [6.7, 4.818, 6.668], [1.29, 4.928, 7.558], [9.172, 4.759, 10.156], [8.876, 9.429, 9.241], [6.386, 5.614, 23.779], [1.136, 8.368, 22.018], [2.95, 3.08, 18.443], [1.128, 5.64, 21.827], [1.135, 4.16, 18.326], [3.03, 4.371, 12.339], [7.936, 4.472, 18.253], [4.64, 8.37, 22.006], [4.639, 0.395, 21.821], [6.387, 0.364, 23.774], [5.65, 4.326, 15.363], [2.884, 5.615, 23.773], [9.889, 9.488, 22.316], [8.135, 1.651, 23.411], [2.942, 4.445, 20.121], [8.135, 6.9, 23.408], [1.223, 0.478, 19.65], [10.0, 1.723, 19.505], [1.178, 9.435, 18.092], [4.636, 1.653, 23.405], [4.635, 3.118, 22.016], [4.63, 0.564, 19.733], [6.313, 4.459, 20.198], [9.886, 8.053, 23.843], [4.632, 9.614, 18.331], [8.221, 0.626, 19.695], [6.384, 8.055, 23.83], [4.592, 5.867, 19.724], [4.636, 6.905, 23.4], [8.124, 9.125, 14.533], [6.384, 2.805, 23.84], [7.965, 1.933, 17.925], [1.132, 3.116, 22.015], [9.883, 5.611, 23.779], [8.142, 8.365, 22.018], [4.396, 5.569, 16.343], [9.882, 4.235, 22.308], [9.883, 2.803, 23.836], [3.03, 9.38, 16.18], [9.783, 4.439, 20.075], [8.07, 5.894, 19.732], [2.883, 4.236, 22.308], [9.9, 9.781, 20.158], [2.89, 8.054, 23.83], [3.062, 8.401, 18.066], [9.89, 0.362, 23.787], [9.606, 3.33, 18.225], [2.855, 4.217, 16.452], [2.884, 2.804, 23.835], [2.889, 9.487, 22.305], [8.142, 0.389, 21.83], [4.637, 5.64, 21.823], [6.279, 6.997, 19.976], [1.134, 1.651, 23.407], [2.891, 0.363, 23.772], [2.748, 6.926, 19.49], [1.666, 1.484, 17.83], [6.472, 9.735, 20.114], [6.36, 3.133, 18.601], [6.386, 4.236, 22.31], [8.133, 3.111, 22.016], [1.133, 6.902, 23.407], [6.45, 1.743, 20.025], [2.886, 1.744, 20.001], [8.134, 5.639, 21.827], [1.001, 5.745, 19.685], [8.038, 7.202, 18.164], [2.865, 9.692, 20.11], [1.132, 0.393, 21.827], [4.142, 8.777, 13.072], [6.393, 9.488, 22.305], [1.086, 5.17, 16.38], [2.771, 8.012, 14.659], [9.734, 9.821, 13.645], [0.429, 6.505, 17.78], [1.33, 0.09, 16.233], [4.64, 7.003, 14.959], [6.222, 2.913, 14.101], [6.664, 1.379, 15.23], [6.416, 8.437, 18.396], [10.042, 3.959, 16.385], [10.315, 8.686, 12.143], [4.806, 7.04, 17.871], [6.125, 8.243, 14.166], [7.743, 10.474, 16.14], [4.743, 4.501, 18.183], [4.693, 1.962, 18.163], [9.877, 6.957, 20.096], [1.795, 6.192, 14.102], [1.132, 9.274, 14.485], [9.826, 8.3, 18.498], [6.753, 6.844, 12.791], [8.151, 9.818, 18.117], [9.805, 0.105, 15.846], [2.592, 6.881, 16.482]]}, "structure_after_r2SCAN": {"cell_angstrom": [10.5, 10.5, 29.0], "elements": "O O Si O O O O Si O O O Si O O O Si O Si Si O O O O O O O Si O Si Si O O O Si O O Si O Si O Si O O O O Si O O Si O Si O O O O Si O O Si O O Si Si O O Si Si O Si Si O O O O Hf O O O O O O O O O Hf Hf O Hf Hf O O Hf O Hf O O O Hf O Hf Hf O O O O O O Hf Hf O O O Hf Hf O O Hf O Hf O O Hf O O O Hf O O O O Hf Hf O Hf O O O Hf O O O O Hf Hf Zr Zr O Zr O Zr O Zr O O O Lu Zr O O O O O Lu O O O O", "tags": "10001001100001100100101100100110101011111001100111110011100001001111001122121112221222121112211211212121222122111212121122221221111222112111212111111111111111111111111", "positions_angstrom": [[6.44, 9.3, 9.762], [10.329, 9.98, 5.382], [3.38, 1.358, 6.085], [6.757, 5.049, 8.279], [0.891, 9.383, 9.789], [6.169, 8.656, 5.582], [4.841, 9.188, 7.764], [3.786, 8.27, 11.45], [4.794, 2.245, 12.585], [3.032, 5.545, 5.157], [8.821, 7.913, 5.458], [7.364, 7.682, 6.125], [7.902, 3.769, 6.31], [0.107, 6.906, 10.028], [3.185, 2.254, 10.365], [0.332, 0.782, 6.2], [10.494, 8.426, 7.49], [4.141, 2.107, 9.078], [10.331, 9.633, 8.58], [9.469, 2.91, 8.306], [9.409, 2.118, 10.865], [4.723, 3.605, 8.906], [6.081, 4.966, 10.82], [5.23, 0.95, 9.348], [10.488, 4.592, 6.602], [1.016, 7.548, 5.191], [8.794, 3.123, 9.751], [3.54, 8.05, 5.819], [9.413, 3.357, 6.746], [6.372, 6.513, 11.236], [10.219, 1.226, 13.256], [0.295, 0.471, 7.804], [8.269, 0.133, 12.349], [10.304, 8.426, 5.86], [4.89, 7.192, 10.98], [1.853, 0.997, 5.765], [0.758, 8.153, 10.836], [7.547, 7.133, 10.268], [3.356, 2.556, 11.94], [7.938, 2.716, 13.029], [1.141, 1.873, 13.738], [9.912, 2.078, 5.878], [6.963, 6.157, 5.822], [6.229, 8.552, 16.236], [1.014, 4.671, 9.12], [3.625, 4.202, 5.923], [1.872, 6.428, 7.322], [2.237, 7.736, 11.417], [7.633, 8.377, 9.235], [3.903, 9.468, 10.359], [6.156, 4.138, 9.456], [1.679, 1.199, 15.054], [3.558, 1.579, 7.692], [3.666, 2.724, 5.234], [7.195, 2.913, 9.695], [5.045, 9.85, 9.253], [0.911, 3.485, 13.918], [4.324, 0.111, 5.618], [2.386, 6.914, 5.839], [5.187, 4.408, 6.29], [7.48, 7.823, 7.725], [0.07, 5.326, 10.259], [4.714, 9.126, 6.163], [2.556, 3.998, 7.146], [0.587, 4.978, 11.737], [8.861, 1.612, 12.309], [1.557, 4.658, 12.95], [2.19, 1.62, 12.558], [6.7, 4.818, 6.668], [1.29, 4.928, 7.558], [9.106, 4.665, 10.16], [8.874, 9.434, 9.236], [6.187, 4.933, 23.584], [0.937, 7.687, 21.823], [2.758, 2.491, 18.273], [0.928, 4.959, 21.632], [0.962, 3.583, 18.13], [2.964, 4.104, 12.369], [7.772, 3.82, 18.058], [4.44, 7.689, 21.812], [4.439, -0.286, 21.626], [6.187, -0.317, 23.579], [5.563, 3.893, 15.268], [2.684, 4.934, 23.578], [9.689, 8.807, 22.121], [7.935, 0.97, 23.216], [2.762, 3.798, 19.939], [7.936, 6.218, 23.214], [1.01, -0.14, 19.484], [9.783, 1.087, 19.342], [0.96, 8.871, 17.899], [4.437, 0.971, 23.21], [4.435, 2.437, 21.821], [4.437, -0.037, 19.554], [6.124, 3.802, 19.998], [9.686, 7.371, 23.648], [4.448, 9.007, 18.197], [8.031, -0.013, 19.533], [6.184, 7.374, 23.635], [4.415, 5.244, 19.544], [4.436, 6.224, 23.205], [7.916, 8.853, 14.379], [6.184, 2.124, 23.645], [7.774, 1.284, 17.701], [0.932, 2.434, 21.82], [9.684, 4.93, 23.584], [7.942, 7.684, 21.823], [4.215, 5.083, 16.171], [9.682, 3.553, 22.114], [9.683, 2.122, 23.641], [2.867, 8.908, 16.08], [9.605, 3.789, 19.873], [7.879, 5.249, 19.535], [2.683, 3.555, 22.114], [9.711, 9.135, 19.991], [2.69, 7.373, 23.635], [2.851, 7.829, 17.93], [9.69, -0.319, 23.592], [9.455, 2.691, 18.025], [2.692, 3.718, 16.261], [2.684, 2.123, 23.64], [2.69, 8.806, 22.11], [7.942, -0.292, 21.636], [4.438, 4.958, 21.628], [6.101, 6.355, 19.803], [0.935, 0.97, 23.212], [2.691, -0.318, 23.577], [2.563, 6.284, 19.305], [1.403, 0.958, 17.701], [6.298, 9.09, 19.941], [6.164, 2.519, 18.384], [6.186, 3.555, 22.115], [7.933, 2.43, 21.821], [0.933, 6.22, 23.212], [6.258, 1.11, 19.803], [2.694, 1.109, 19.817], [7.934, 4.958, 21.632], [0.809, 5.128, 19.501], [7.837, 6.572, 17.975], [2.639, 9.04, 19.914], [0.932, -0.288, 21.632], [4.018, 8.552, 13.064], [6.193, 8.806, 22.11], [0.9, 4.608, 16.177], [2.607, 7.595, 14.558], [9.552, 9.519, 13.526], [0.231, 5.915, 17.597], [1.143, -0.39, 16.091], [4.442, 6.542, 14.783], [6.185, 2.536, 13.988], [6.497, 0.951, 15.083], [6.243, 7.842, 18.226], [9.892, 3.345, 16.2], [10.247, 8.476, 12.025], [4.638, 6.469, 17.705], [5.923, 7.921, 14.128], [7.582, 10.082, 16.066], [4.562, 3.912, 17.987], [4.484, 1.36, 17.977], [9.675, 6.316, 19.918], [1.574, 5.831, 14.054], [0.93, 8.838, 14.403], [9.633, 7.674, 18.317], [6.777, 6.652, 12.762], [8.005, 9.2, 17.965], [9.622, -0.24, 15.707], [2.412, 6.396, 16.356]]}, "run_times": ["melt and quench of 2 cells with the learned potential PET-MAD, 64 runs (167 atoms): 2,313 to 8,141 s each on 4 vCPUs (AMD EPYC, Intel Xeon).", "r²SCAN relaxation, 128 runs (167 atoms): 123 to 738 s each on 16 vCPUs (AMD EPYC, Intel Xeon).", "HSE06 single point, 4 runs (167 atoms): 659 to 696 s each on 16 vCPUs (AMD EPYC)."]}